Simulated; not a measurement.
{"formula": "Fe2CoSn", "space_group": "F-43m", "property": "plasma frequency and Fermi velocity", "method": {"name": "r²SCAN", "program": "The DFT code and BoltzTraP2 26.3.1", "known_error": "In our tests on 28 metals, its plasma frequencies missed the measured ones by 13% in the median and were mostly too high, most of all in the magnets Fe and FeSn, at 1.7 and 2.6 times the measured."}, "notes": ["BoltzTraP2 interpolated the bands from 145 irreducible k-points. The sums over the Fermi surface are at 300 K, without spin–orbit coupling. The plasma frequency is Drude's, unscreened. All electrons are taken to have one mean free path λ, which isn't calculated. Correlations that make electrons heavier are left out.", "These are the figures of the magnetic order that is given, and can change much with that order.", "The remaining notes are on the crystal's structure and ground state.", "r²SCAN puts the magnetic metals Cr, Fe and Co too low in energy beside many of their compounds, so one that has been made can seem unstable, most of all where that element is among its competing phases. r²SCAN puts grey tin, the reference for Sn, about 0.1 eV per atom too far below white tin, the metal (against the real difference in Mehl et al., arXiv:2010.07168). So a metal's formation energy can be about 0.1 eV too high for each Sn atom, as our fit to measured intermetallics also finds, with a wide scatter. That changes its energy above the hull only where elemental Sn is a competing phase.", "r²SCAN can give a metal moments that are too large, or that the real one lacks, and can choose the wrong order."], "structure": {"cell": {"a": 5.972}, "sites": [["Fe", "4a", 0, 0, 0], ["Fe", "4c", 0.25, 0.25, 0.25], ["Co", "4b", 0.5, 0.5, 0.5], ["Sn", "4d", 0.75, 0.75, 0.75]], "relaxed_in": "r²SCAN", "starting_structure": "a calculated one from the Open Quantum Materials Database"}, "values": {"plasma_frequency_eV": 6.17, "rms_fermi_velocity_1e5_m_per_s": 4.53, "resistivity_times_mean_free_path_1e-16_ohm_m2": 8.91, "spin_polarisation_of_current_percent": 79}, "ground_state": {"method": "r²SCAN", "program": "dft", "energy_above_hull_meV_per_atom": 194, "magnetic_order": "ferromagnetic"}, "notes_on_the_results": {"notes": ["The mean plasma frequency is 5.85 eV for the majority spin and 1.98 eV for the minority spin, which add in squares. In these sums the two spins have 0.17 and 0.77 states per eV and atom, with root-mean-square velocities of 10.1 and 1.60 × 10⁵ m/s. With one relaxation time, the current's spin polarisation is 79%, in favour of the majority spin."]}, "run_times": {"this_property": ["r²SCAN single point with band energies, 3 runs (4 atoms, 16×16×16 k-mesh, spin-polarised): from 26 s (bands at 56 k-points) to 34 s (bands at 320 k-points) on 4 vCPUs (AMD EPYC), summing to 89 s.", "BoltzTraP2, band interpolation and Boltzmann transport, 2 runs (4 atoms, 6 bands): 18 s (56 irreducible k-points) and 18 s (145 irreducible k-points) on 4 vCPUs (AMD EPYC).", "Together these used 8.3 vCPU-minutes."]}}